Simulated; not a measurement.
{"formula": "C3H9Al3NO14P3", "space_group": "Cc", "property": "orbital make-up of the electronic states", "method": {"name": "r²SCAN+rVV10, with Löwdin's projections of the states", "program": "our DFT code", "known_error": "In our tests on 61 crystals, our DFT code and VASP agreed within 0.05 eV on a centre and 1 point on a share nine times in ten, but another choice of orbitals often changes a share by 10 to 60% of itself, and typically moves a centre by 0.1 eV, or by 0.3 for an early metal's d and 0.7 for a metal's p."}, "notes": ["Our DFT code projects the states on free atoms' orbitals, made orthogonal by Löwdin's method, and our own script averages over energy, so counts and shares are approximate.", "A shell's centre is the mean energy of the middle 80% of its filled states, over all its element's atoms, and its marks are the means around their 10% and 90% points. Its count includes its share of the bonds, so a formally empty shell has one too.", "What a shell has below the lowest energy that is counted, as in the 2s bands of N, O and F, is left out, so its count can be short.", "Energies are from the valence-band top, and states are counted down to −12 eV. A shell may have gaps between its marks, so its centre is a mean and needn't be a level. Weight in a distant band can pull a mark far out, and the centre too.", "The shares of the highest filled and the lowest empty state are means over any states that are degenerate with them. Those within 0.3 eV can differ, since a flatter band nearby can outweigh that state.", "The rest of the states lies in shells that aren't named, such as most elements' outer s, or in no orbital, as between the atoms.", "The remaining notes are on the crystal's structure and ground state.", "The gap in r²SCAN+rVV10 is typically 20 to 30% too narrow, by our tests."], "structure": {"cell": {"a": 12.875, "b": 12.449, "c": 8.555, "beta": 95.66}, "sites": [["N", "4a", 0.0021, 0.2458, -0.0043], ["H", "4a", 0.0227, 0.1132, 0.851], ["H", "4a", 0.0242, 0.2403, 0.7571], ["H", "4a", 0.0706, 0.4493, 0.7409], ["H", "4a", 0.1333, 0.2001, 0.8862], ["H", "4a", 0.1448, 0.2787, 0.1116], ["H", "4a", 0.3555, 0.3282, 0.478], ["H", "4a", 0.3632, 0.2042, 0.5807], ["H", "4a", 0.3622, 0.208, 0.371], ["H", "4a", 0.4683, 0.0299, 0.3236], ["Al", "4a", 0.1001, 0.3912, 0.4175], ["Al", "4a", 0.2339, 0.0226, 0.2135], ["Al", "4a", 0.367, 0.3661, 0.9121], ["C", "4a", 0.0486, 0.1966, 0.8654], ["C", "4a", 0.0606, 0.2871, 0.1154], ["C", "4a", 0.3889, 0.2478, 0.4815], ["P", "4a", 0.1149, 0.1398, 0.4662], ["P", "4a", 0.2512, 0.4836, 0.1788], ["P", "4a", 0.3608, 0.1259, 0.9602], ["O", "4a", -0.0017, 0.1223, 0.4768], ["O", "4a", 0.0238, 0.3334, 0.2285], ["O", "4a", 0.044, 0.468, 0.8419], ["O", "4a", 0.1453, 0.2562, 0.4781], ["O", "4a", 0.1422, 0.0906, 0.3101], ["O", "4a", 0.1589, 0.4517, 0.6031], ["O", "4a", 0.1747, 0.0786, 0.6017], ["O", "4a", 0.216, 0.4178, 0.3132], ["O", "4a", 0.2951, 0.1148, 0.1002], ["O", "4a", 0.2936, 0.4082, 0.059], ["O", "4a", 0.3407, 0.4405, 0.741], ["O", "4a", 0.3302, 0.2319, 0.8771], ["O", "4a", 0.3329, 0.0318, 0.8452], ["O", "4a", 0.4755, 0.1207, 0.0164]], "relaxed_in": "r²SCAN+rVV10", "starting_structure": "a calculated one from the Materials Project"}, "values": {"filled_shells": {"N 2p": {"electrons_per_atom": 2.8, "centre_eV": -3.82, "lower_mark_eV": -7.0, "upper_mark_eV": 0.0}, "H 1s": {"electrons_per_atom": 0.6, "centre_eV": -4.89, "lower_mark_eV": -8.2, "upper_mark_eV": -1.9}, "Al 3p": {"electrons_per_atom": 0.7, "centre_eV": -5.4, "lower_mark_eV": -8.4, "upper_mark_eV": -2.4}, "C 2p": {"electrons_per_atom": 2.8, "centre_eV": -4.59, "lower_mark_eV": -7.5, "upper_mark_eV": -2.6}, "P 3p": {"electrons_per_atom": 1.1, "centre_eV": -5.81, "lower_mark_eV": -7.4, "upper_mark_eV": -2.9}, "O 2p": {"electrons_per_atom": 5.1, "centre_eV": -3.46, "lower_mark_eV": -7.5, "upper_mark_eV": -1.0}}, "shares_within_0.3_eV_of_the_valence_band_top_percent": {"N 2p": 40, "O 2p": 36, "H 1s": 13, "C 2p": 10, "the rest": 1}, "shares_within_0.3_eV_of_the_conduction_band_bottom_percent": {"C 2p": 52, "N 2p": 17, "O 2p": 16, "H 1s": 5, "Al 3p": 1, "the rest": 8}, "shares_of_the_highest_filled_state_percent": {"N 2p": 40, "O 2p": 37, "H 1s": 13, "C 2p": 9, "the rest": 1}, "shares_of_the_lowest_empty_state_percent": {"C 2p": 49, "N 2p": 16, "O 2p": 15, "H 1s": 5, "Al 3p": 2, "P 3p": 1, "the rest": 12}}, "ground_state": {"method": "r²SCAN+rVV10", "program": "our DFT code", "energy_above_hull_meV_per_atom": 67, "magnetic_order": "none"}, "run_times": {"this_property": ["Our DFT code, r²SCAN+rVV10 single point with density of states (66 atoms, 3×3×3 k-mesh, 7×7×7 k-mesh for the density of states): 4.7 min on 16 vCPUs (AMD EPYC)."]}}